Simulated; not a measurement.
{"property": "XPS core-level shifts at a defect", "host": "orthorhombic Si₂N₂O", "formula": "Si2N2O", "space_group": "Cmc2_1", "defect": "Al on a site of Si next to C on a site of N", "symbol": "Al_Si–C_N(0)", "charge": 0, "series": ["Core-level shifts of Al in orthorhombic Si₂N₂O", "Core-level shifts of the host's atoms around a guest on a site of Si next to C on a site of N in orthorhombic Si₂N₂O"], "method": "Every value is calculated by DFT, and not measured, in the plane-wave PAW program VASP 6.6.1. The cell has 160 sites, on a lattice from r²SCAN in our DFT code, with one mean-value k-point, a cutoff of 410 eV and the PAW files Al_GW, C, N, O and Si_GW. The start is the lowest state of this charge in an earlier search of many sites, shapes and spins, in r²SCAN and HSE06. Its relaxation is in the meta-GGA r²SCAN, as a closed shell. That state's bonds, charges and core levels are used to choose at most three atoms, within 5.5 Å of the defect. On that structure, r²SCAN, the screened hybrid HSE06 and the GGA PBEsol give each one's binding energy as the difference of two total energies (ΔSCF), without and with a whole core hole. Its electron leaves the cell, the valence electrons relax, and the atoms and the other core electrons are held. The hole has no spin, and there is no spin–orbit coupling. Such an energy holds a constant of the PAW file, so only its shift is given, from a reference in the same supercell. Our own code aligns each cell with the perfect one by its far atoms' core levels, and takes out the potential of a charged defect's images, as Kumagai and Oba's point charges (Phys. Rev. B 89, 195205) in the crystal's calculated static permittivity. Bader charges are from critic2, with the smooth valence density summed in the whole density's basins, so they can differ from all-electron ones. The warm-ups start from neutral atoms' density, which in a charged cell draws a harmless warning from VASP's mixer (BRMIX).", "definitions": "A positive shift is to a higher binding energy. It's that between two peaks of one sample, with one Fermi level, in the limit of few defects. A defect that moves the Fermi level also moves all the peaks together, which isn't counted. A charged defect's own potential is counted, with no screening by free carriers or by a nearby defect of the other sign. The initial-state part is from the Kohn–Sham core level in the ground state, and the screening part is the rest, which is negative where the electrons screen the hole better than at the reference. The final state is the one that an SCF with a closed shell reached, and there are no satellites, widths or intensities. Few atoms lie beside a dilute defect, so a shift doesn't show that its peak could be seen. A small v is a vacancy.", "lab_check": "This method missed its lab check, whose mark was a mean miss of 25%. On 36 shifts of a host's atom with one or two known bonds changed, r²SCAN's mean miss was 0.63 eV, or 56% of the measured shifts' mean size (59% in HSE06 and 52% in PBEsol). Of the 34 that were measured at 0.3 eV or more, it gave 33 the right sign and 1 almost no shift, but it gave the smaller shift of Si–H in silicon the wrong sign. All are lines of O, C, Si, Ge or As, so no metal's line was checked, and none was measured at a lone defect in a bulk crystal. They are of the same bond at a surface, at an interface or in a film, where its strain, screening and charge differ. Our shift was too large in 13 of the 14 where our defect was charged (mostly O–H), and too small in 15 of the 22 where it was neutral. On 6 shifts between two forms of a guest, mostly in heavily doped or implanted samples, r²SCAN's mean miss was 2.55 eV (89%), with every sign right. Most of that miss is from two shifts in SiO₂ between forms of opposite charge, which it made about 2.5 times too large.", "known_error": "In our tests in r²SCAN, a cell about twice as large moved 35 shifts at 16 charged defects by a mean 0.02 eV (1.5% of their mean size) and at most 0.08, and 12 shifts at 6 neutral ones by a mean 0.04 eV (6%) and at most 0.15, at a deep defect in silicon. A cutoff of 600 eV with harder PAW files for the light elements moved 20 shifts by a mean 0.01 eV (0.7%). Like atoms' core levels in the perfect cells differ by up to 0.04 eV, and mostly by under 0.01, so a shift of under 0.1 eV means little. Searching 61 defects again, with three times the random moves, found a lower state at 7 of their 183 stable charges (4%).", "notes": ["In our tests on a few gas molecules, the frozen core of this PAW file for Al put two Al 2p shifts a mean 0.15 eV (12%) off all-electron ΔSCF's in PySCF."], "lines": [{"line": "Al 2p", "atom": "Al1", "which": "the defect's own Al", "neighbours_in_r²SCAN": "1 O at 1.69 Å, 2 N at 1.81 to 1.83 Å and 1 C at 1.96 Å", "Bader_charge_in_r²SCAN_e": 2.42, "against": "the line of Al_Si(-1) in the same crystal", "note": "With the hole the lowest empty level lies only 0.18 eV in r²SCAN above the highest filled one, at this k-point, and the far atoms feel only part of the charge that they do of a hole in the perfect crystal (58% in r²SCAN). So some charge may have fallen towards that hole, or another final state may lie close by, and this shift is less sure.", "shift_eV": {"r²SCAN": 0.55, "HSE06": 0.73}, "no_value": {"PBEsol": "With the core hole, the far atoms feel about half of the usual charge or less, by a rough test of ours. So unless a filled defect level is only polarised, the valence band may have given the defect much of an electron, leaving a hole spread over the cell, whose energy this cell can't give."}, "agreement_between_methods": "The two methods agree on the sign. They span 0.18 eV, or 28% of their mean size.", "parts_in_r²SCAN_eV": {"initial_state": 0.74, "screening": -0.19}, "alignment_and_images_included_in_r²SCAN_eV": 0.54, "reference_sites_in_r²SCAN": [{"neighbours": "1 O at 1.72 Å and 3 N at 1.83 to 1.84 Å", "Bader_charge_e": 2.44}]}, {"line": "C 1s", "atom": "C2", "which": "the defect's own C", "neighbours_in_r²SCAN": "2 Si at 1.82 Å and 1 Al at 1.96 Å", "Bader_charge_in_r²SCAN_e": -1.76, "against": "the line of C_N(-1) in the same crystal", "no_value": {"r²SCAN": "With the core hole, the far atoms feel about half of the usual charge or less, by a rough test of ours. So unless a filled defect level is only polarised, the valence band may have given the defect much of an electron, leaving a hole spread over the cell, whose energy this cell can't give."}}, {"line": "O 1s", "atom": "O3", "which": "the O whose bonds the defect changes most, or one of several such, which is on or near a site of its own, 1.7 Å from the nearest part of the defect", "neighbours_in_r²SCAN": "1 Si at 1.59 Å and 1 Al at 1.69 Å", "Bader_charge_in_r²SCAN_e": -1.62, "against": "the line of O in the perfect crystal", "note": "With the hole the far atoms feel only part of the charge that they do of a hole in the perfect crystal (75% in PBEsol). So some charge may have fallen towards that hole, or another final state may lie close by, and this shift is less sure.", "shift_eV": {"r²SCAN": -1.12, "HSE06": -1.07, "PBEsol": -1.14}, "agreement_between_methods": "The three methods agree on the sign. They span 0.07 eV, or 6% of their mean size.", "parts_in_r²SCAN_eV": {"initial_state": -0.96, "screening": -0.16}, "alignment_and_images_included_in_r²SCAN_eV": -0.01, "reference_sites_in_r²SCAN": [{"neighbours": "2 Si at 1.63 Å", "Bader_charge_e": -1.64}]}], "structure_in_r²SCAN": {"shape": "One Al lies on a 4-fold site of Si, with 1 O at 1.69 Å, 2 N at 1.81 to 1.83 Å and 1 C at 1.96 Å. One C lies on a 3-fold site of N, with 2 Si at 1.82 Å and 1 Al at 1.96 Å. Those two atoms are 1.96 Å apart.", "largest_force_eV_per_Å": 0.03, "triplet_above_the_closed_shell_at_this_structure_and_k_point_eV": 0.27, "nearest_and_most_shifted_atoms": {"columns": "atom, x, y and z (Å from the defect's middle), Bader charge (e), and initial-state shift (eV; Al 2p, C 1s, N 1s, O 1s and Si 2p) from its own site in the perfect crystal, or for one of the defect's own atoms from its reference", "rows": ["Al1 0.279 0.836 -0.427 +2.42 +0.74", "C2 -0.279 -0.836 0.427 -1.76 +4.46", "O3 1.893 1.147 -0.025 -1.62 -0.96", "N4 -0.181 0.555 -2.159 -2.31 -0.97", "Si5 -1.222 -2.149 -0.399 +3.07 -0.13", "Si6 0.120 -0.984 2.194 +3.07 -0.15", "N7 -0.864 1.948 0.463 -2.22 -0.32", "O8 -2.758 -1.761 -0.083 -1.61 +0.42", "O9 1.703 -1.332 2.278 -1.61 +0.38", "N10 -0.260 0.529 2.894 -2.30 +0.07", "N11 -0.781 -3.612 0.408 -2.25 +0.47", "N12 -0.790 -2.252 2.903 -2.30 +0.16", "N13 -0.800 -2.244 -2.052 -2.29 +0.17", "Si14 -1.159 1.758 -2.805 +3.13 -0.42", "Si15 0.140 -0.970 -2.798 +3.13 -0.25", "Si16 -1.209 3.427 -0.335 +3.12 -0.16", "Si17 3.385 0.692 -0.329 +3.13 -0.50"]}, "references": {"Al_Si(-1)": "One Al lies on a 4-fold site of Si, with 1 O at 1.72 Å and 3 N at 1.83 to 1.84 Å.", "C_N(-1)": "One C lies on a 3-fold site of N, with 3 Si at 1.73 to 1.74 Å."}, "primitive_cell_Å": ["0.0000 0.0000 4.8559", "4.4423 2.7505 0.0000", "-4.4423 2.7505 0.0000"], "supercell_matrix": [[-2, 2, 1], [-2, -2, -1], [0, -2, 1]], "nearest_image_Å": 13.5}, "run_times": ["r²SCAN relaxation in VASP, with core levels and a triplet's single point, 3 runs (160 atoms): 698 to 1,165 s each on 16 vCPUs (AMD EPYC, Intel Xeon).", "r²SCAN relaxation of the perfect cell in VASP, with core levels (160 atoms): 292 s on 16 vCPUs (AMD EPYC).", "r²SCAN single point in VASP, and its Bader charges in critic2, 4 runs (160 atoms): 290 to 393 s each on 16 vCPUs (AMD EPYC).", "r²SCAN single points without a core hole and with each, in VASP, from a semilocal warm-up, 5 runs (160 atoms): 330 to 862 s each on 16 vCPUs (AMD EPYC, Intel Xeon).", "HSE06 single point without a core hole, in VASP, from a semilocal warm-up, 3 runs (160 atoms): 838 to 1,485 s each on 16 vCPUs (AMD EPYC, Intel Xeon).", "HSE06 single point with a core hole, in VASP, from a semilocal warm-up, 5 runs (160 atoms): 564 to 1,080 s each on 16 vCPUs (AMD EPYC, Intel Xeon).", "PBEsol single points without a core hole and with each, in VASP, from a semilocal warm-up, 4 runs (160 atoms): 149 to 336 s each on 16 vCPUs (AMD EPYC, Intel Xeon).", "PBEsol single point without a core hole, in VASP, from a semilocal warm-up (160 atoms): 70 s on 16 vCPUs (AMD EPYC)."]}